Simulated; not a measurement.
{"formula": "Ir2AuZn8", "space_group": "Cmmm", "property": "relaxed structure and formation energy", "method": {"name": "r²SCAN", "program": "dft", "known_error": "On alloys and other crystals with few anions or none in our tests, it missed measured formation enthalpies by 0.05 eV per atom and volumes by 1.5% on average. Its competing phases and elements may have used any of our builds. Put on one zero, their energies agreed within 0.13 meV per atom in nine of ten, but about one magnetic run in fifty ended in another state."}, "notes": ["A learned potential took the relaxation's first steps, and DFT finished it. No distortion of lower symmetry was looked for, except any that an order of spins or orbitals brings, so the crystal may be unstable against one.", "The values with spin–orbit coupling rest on a further run, with no atom moved. All the others leave it out.", "The hull is built from a list of measured and predicted phases of these elements, in the same method. Most of those were relaxed by a learned potential and then loosely by DFT, which in a few left the potential's cell as it was.", "In our tests the cohesive energies of 22 transition metals missed by 0.4 eV per atom on average, and a compound carries its elements' errors in proportion.", "The states at the Fermi level are averaged over about 0.1 eV.", "A label such as Zn1 counts that element's sites, in the structure's order.", "The formation energy is relative to fcc Ir, fcc Au and hcp Zn.", "Our list of phases has no other structure of this formula, so none was compared."], "structure": {"cell": {"a": 7.825, "b": 10.208, "c": 4.174}, "sites": [["Ir", "4i", 0, 0.1256, 0], ["Au", "2c", 0.5, 0, 0.5], ["Zn", "4h", 0.165, 0, 0.5], ["Zn", "4j", 0, 0.2501, 0.5], ["Zn", "8p", 0.1691, 0.3615, 0]], "relaxed_in": "r²SCAN", "before_relaxation": {"source": "a calculated one from the Alexandria database", "space_group": "Cmmm", "cell": {"a": 7.892, "b": 10.306, "c": 4.265}, "sites": [["Ir", "4i", 0, 0.1263, 0], ["Au", "2c", 0.5, 0, 0.5], ["Zn", "4h", 0.1643, 0, 0.5], ["Zn", "4j", 0, 0.2478, 0.5], ["Zn", "8p", 0.1693, 0.3615, 0]]}}, "values": {"formation_energy_eV_per_atom": -0.186, "energy_above_hull_meV_per_atom": 70, "cohesive_energy_eV_per_atom": 2.86, "band_gap_eV": 0.0, "states_at_fermi_level_per_eV_per_atom": 0.33, "unenhanced_sommerfeld_coefficient_mJ_per_K2_per_mol_of_atoms": 0.77, "density_g_per_cm3": 11.0, "volume_Å3_per_atom": 15.15, "magnetic_order": "none", "formation_energy_with_spin_orbit_eV_per_atom": -0.186, "band_gap_with_spin_orbit_eV": 0.0, "states_at_fermi_level_with_spin_orbit_per_eV_per_atom": 0.35, "dimensions_of_bonding": 3, "is_polar": false, "nearest_neighbours_Å": {"Ir–Zn": 2.44, "Au–Zn": 2.55, "Zn–Zn": 2.58}, "neighbours": {"Ir": "10 Zn at 2.44 to 2.77 Å and 1 Ir at 2.56 Å", "Au": "12 Zn (2 at 2.55, 2 at 2.62 and 8 at 2.85 Å) [cuboctahedron]", "Zn1": "7 Zn (1 at 2.58, 4 at 2.84 and 2 at 2.86 Å), 1 Au at 2.62 Å and 4 Ir at 2.77 Å", "Zn2": "2 Ir at 2.44 Å, 1 Au at 2.55 Å and 6 Zn (4 at 2.72 and 2 at 2.86 Å)", "Zn3": "2 Ir at 2.59 and 2.75 Å, 7 Zn at 2.60 to 2.84 Å and 2 Au at 2.85 Å"}, "lowest_mixture_of_other_formulas": [{"formula": "Ir3Zn10", "space_group": "Cm", "share_of_atoms": 0.727, "formation_energy_eV_per_atom": -0.266, "structure_is_by_analogy": true}, {"formula": "Au2Zn3", "space_group": "Cmcm", "share_of_atoms": 0.227, "formation_energy_eV_per_atom": -0.211, "structure_is_from": "Alexandria"}, {"formula": "Ir4Zn9", "space_group": "I4/mmm", "share_of_atoms": 0.045, "formation_energy_eV_per_atom": -0.305, "structure_is_from": "our own calculations"}], "energy_above_that_mixture_meV_per_atom": 70}, "notes_on_the_results": {"notes": ["No lower state came from starting with parallel or opposed spins."]}, "run_times": {"relaxation_and_ground_state": ["The learned potential PET-MAD, first guess at the structure, which DFT may not use (11 atoms): 12 s on 4 vCPUs (AMD EPYC).", "r²SCAN single point, 7 runs (11 atoms): from 7 s (216 k-points, light settings) to 18 s (540 k-points) on 4 vCPUs (AMD EPYC), summing to 90 s.", "r²SCAN single point, 4 runs (22 atoms, 108 k-points, spin-polarised, light settings): 10 to 23 s each on 16 vCPUs, summing to 68 s.", "r²SCAN relaxation, 2 runs (11 atoms, 5 steps): 9 s (240 k-points) and 11 s (540 k-points) on 16 vCPUs.", "r²SCAN single point with band energies (11 atoms, 250 k-points, bands at 233 k-points): 26 s on 16 vCPUs (Intel Xeon).", "r²SCAN single point with density of states (11 atoms, 147 k-points, 1,176-point k-mesh for the density of states): 22 s on 16 vCPUs (Intel Xeon).", "r²SCAN+SOC single point with density of states (11 atoms, 147 k-points, 1,176-point k-mesh for the density of states): 23 s on 16 vCPUs (AMD EPYC).", "Together these used 49 vCPU-minutes."]}}